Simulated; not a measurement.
{"formula": "Y3Rh2IrIn3", "space_group": "P-62m", "property": "orbital make-up of the electronic states", "method": {"name": "r²SCAN, with Löwdin's projections of the states", "program": "our DFT code", "known_error": "In our tests on 61 crystals, our DFT code and VASP agreed within 0.05 eV on a centre and 1 point on a share nine times in ten, but another choice of orbitals often changes a share by 10 to 60% of itself, and typically moves a centre by 0.1 eV, or by 0.3 for an early metal's d and 0.7 for a metal's p."}, "notes": ["Our DFT code projects the states on free atoms' orbitals, made orthogonal by Löwdin's method, and our own script averages over energy, so counts and shares are approximate.", "A shell's centre is the mean energy of the middle 80% of its filled states, over all its element's atoms, and its marks are the means around their 10% and 90% points. Its count includes its share of the bonds, so a formally empty shell has one too.", "Energies are from the Fermi level, and states are counted down to −12 eV, or −17 for Y 4d, In 5s and In 5p. A shell may have gaps between its marks, so its centre is a mean and needn't be a level. Weight in a distant band can pull a mark far out, and the centre too.", "Densities of states are of both spins, and are converged to about 5%, except beside narrow peaks and in dips. Those at the Fermi level are averaged over about 0.1 eV, so beside a steep edge they take in its tail.", "The rest of the states lies in shells that aren't named, such as most elements' outer s, or in no orbital, as between the atoms. Most metals' empty p shells aren't projected on, so their neighbours' counts and shares take in part of that weight.", "The d shell of Y is wide enough to take in part of the neighbours' states, so its weight in the filled states and at the Fermi level can be too high.", "These states are calculated without spin–orbit coupling, which would split In 5p and Ir 5d."], "structure": {"cell": {"a": 7.463, "c": 3.964}, "sites": [["Y", "3f", 0.4041, 0, 0], ["Rh", "2d", "1/3", "2/3", 0.5], ["Ir", "1a", 0, 0, 0], ["In", "3g", 0.7427, 0, 0.5]], "relaxed_in": "r²SCAN", "starting_structure": "a calculated one from the Open Quantum Materials Database"}, "values": {"filled_shells": {"Y 4d": {"electrons_per_atom": 2.0, "centre_eV": -2.37, "lower_mark_eV": -5.4, "upper_mark_eV": -0.4}, "Rh 4d": {"electrons_per_atom": 8.5, "centre_eV": -2.2, "lower_mark_eV": -3.2, "upper_mark_eV": -1.2}, "Ir 5d": {"electrons_per_atom": 8.1, "centre_eV": -2.37, "lower_mark_eV": -4.0, "upper_mark_eV": -1.2}, "In 5s": {"electrons_per_atom": 1.1, "centre_eV": -6.02, "lower_mark_eV": -8.0, "upper_mark_eV": -2.1}, "In 5p": {"electrons_per_atom": 2.1, "centre_eV": -2.75, "lower_mark_eV": -5.6, "upper_mark_eV": -0.4}}, "states_at_the_fermi_level_per_eV_per_atom": 0.59, "mean_states_per_eV_per_atom_in_ranges_from_the_fermi_level": {"−1.5 to 0 eV": 0.61, "−0.3 to 0 eV": 0.56, "0 to 0.3 eV": 0.62, "0 to 1.5 eV": 0.53}, "shares_at_the_fermi_level_percent": {"Y 4d": 36, "In 5p": 30, "Rh 4d": 14, "Ir 5d": 9, "In 5s": 2, "the rest": 9}, "states_at_the_fermi_level_per_eV_per_atom_of_its_element": {"Y 4d": 0.64, "Rh 4d": 0.38, "Ir 5d": 0.49, "In 5s": 0.039, "In 5p": 0.54}}, "ground_state": {"method": "r²SCAN", "program": "our DFT code", "energy_above_hull_meV_per_atom": 21, "magnetic_order": "none"}, "notes_on_the_results": {"notes": ["Within 1.5 eV of the Fermi level the density of states, per eV and atom and averaged over about 0.1 eV, is highest (0.99) at −1.35 eV. Within 1.5 eV of the Fermi level it is lowest (0.22) at +1.40 eV."]}, "run_times": {"this_property": ["Our DFT code, r²SCAN single point with density of states (9 atoms, 324 k-points, 1,700-point k-mesh for the density of states): 24 s on 16 vCPUs (AMD EPYC)."]}}